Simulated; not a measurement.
{"formula": "Au2Zn2Bi", "space_group": "I4/mmm", "property": "Bader charges", "method": {"name": "r²SCAN, with Bader's analysis of the density", "program": "our DFT code", "known_error": "In our tests on over 100 crystals, our DFT code's and VASP's mean charges of an element differed by 0.01 e in the median, and by about 0.3 e at most, in perchlorates, where our DFT code's match a calculation with all the electrons."}, "notes": ["A Bader charge is not an oxidation state: in a salt it's usually smaller, and in an alloy it also counts how the atoms share the space.", "Our own script averages the atoms' charges, and gives any maximum of the density on a bond between two like atoms of a non-metal or metalloid to those atoms.", "Electrons between the atoms, as in an electride, count as an atom's unless the density has a maximum there.", "The values leave out spin–orbit coupling."], "structure": {"cell": {"a": 3.903, "c": 12.827}, "sites": [["Au", "4e", 0, 0, 0.3865], ["Zn", "4d", 0, 0.5, 0.25], ["Bi", "2a", 0, 0, 0]], "relaxed_in": "r²SCAN", "starting_structure": "a calculated one from the Alexandria database"}, "values": {"mean_charges_e": {"Au": -0.76, "Zn": 0.49, "Bi": 0.53}, "mean_basin_volumes_Å3": {"Au": 22.9, "Zn": 13.5, "Bi": 24.7}}, "ground_state": {"method": "r²SCAN", "program": "our DFT code", "energy_above_hull_meV_per_atom": 82, "magnetic_order": "none"}, "run_times": {"this_property": ["Our DFT code, r²SCAN single point with Bader charges (5 atoms, 972 k-points): 18 s on 4 vCPUs (Intel Xeon)."]}}